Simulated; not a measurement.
{"formula": "GaV4S8", "space_group": "F-43m", "property": "relaxed structure and ground state", "method": {"name": "B3LYP", "program": "dft", "in_general": "The crystal is relaxed with density functional theory in a plane-wave PAW code, using B3LYP, a hybrid functional that was fitted to molecules, with a fifth of exact exchange, with spin. DFT starts from a learned potential's guess (PET-MAD or PET-OMat) where that lies near the starting structure, and from the starting structure too where the guess goes far. A few collinear magnetic orders are tried wherever a moment survives, and the relaxation keeps the starting symmetry unless such an order lowers it. All this is at 0 K, for perfectly ordered crystals, without zero-point energy, spin–orbit coupling, a Hubbard U or long-range dispersion forces. Here r²SCAN relaxes each crystal first and searches its magnetic orders. B3LYP then relaxes it again on a coarser k-mesh, and its energy is corrected to the usual mesh by the change that r²SCAN shows between the two. In HSE06, where we tested it, that leaves an error of about 2 meV per atom in an insulator, and up to 20 in a metal. Where both functionals give a crystal no moments and a gap of over 0.15 eV, and r²SCAN shows that the coarser mesh displaces its structure, that is corrected in the same way."}, "values": {"volume_Å3_per_atom": 19.5, "density_g_per_cm3": 3.47, "band_gap_eV": 1.59, "least_direct_gap_eV": 1.71, "magnetic_order": "ferromagnetic", "net_spin_moment_μB_per_formula_unit": 7.0, "largest_atomic_spin_moment_μB": 1.7}, "structure": {"cell": {"a": 10.046}, "sites": [["Ga", "4a", 0, 0, 0], ["V", "16e", 0.387, 0.387, 0.387], ["S", "16e", 0.1338, 0.1338, 0.1338], ["S", "16e", 0.6211, 0.6211, 0.6211]], "relaxed_in": "B3LYP", "starting_structure": "a measured one from the Crystallography Open Database", "before_relaxation": {"space_group": "F-43m", "cell": {"a": 9.661}, "sites": [["Ga", "4a", 0, 0, 0], ["V", "16e", 0.394, 0.394, 0.394], ["S", "16e", 0.1358, 0.1358, 0.1358], ["S", "16e", 0.6293, 0.6293, 0.6293]]}}, "measured": ["Measured at an unlisted temperature: a = 9.661 Å (Pocha et al., Chemistry of Materials 12, 2882, 2000; COD 4002263). The relaxed volume is 12.4% larger. In the measured cell, the relaxed fractional coordinates put every atom within 0.14 Å of its measured place."], "notes_on_the_results": {"notes": ["Relaxed GaV₄S₈: space group F-43m, 13 atoms in the primitive cell, 19.50 Å³ per atom, 3.47 g/cm³", "Neighbours: Ga has 4 S at 2.33 Å [GaS₄ tetrahedron]. V has 6 S (3 at 2.35 and 3 at 2.56 Å) [VS₆ octahedron, angles 80 to 94°]. S1 has 1 Ga at 2.33 Å and 3 V at 2.56 Å. S2 has 3 V at 2.35 Å. The shortest V–V distance is 3.21 Å.", "Formation energy: −1.198 eV per atom, from α-Ga (space group Cmce), bcc V (space group Im-3m) and orthorhombic S₈ (space group Fddd).", "Magnetism: ferromagnetic, with a net moment of 7.00 μB per formula unit (μ₀M = 0.322 T). The moments within atomic spheres, whose radii are about 0.4 of each atom's shortest bond and so grow with it, are V 1.69 and 1.33; S1 −0.04; S2 −0.09 μB. r²SCAN's lowest order has no gap, so the orders were also searched in r²SCAN with a U, and its best with opposed spins was then relaxed in B3LYP too. In B3LYP that lies 2.3 meV per V above parallel spins. In r²SCAN itself, the best order with opposed spins lies 13.5 meV per V above parallel spins. The parallel state has little or no gap there.", "This order strains the crystal by up to 0.3% and shifts atoms by up to 0.06 Å, which is averaged out in the structure above. Before that averaging, 3/4 of V has 6 S at 2.37 to 2.57 Å and 1/4 has 6 S at 2.30 to 2.59 Å.", "r²SCAN had relaxed the crystal to 17.57 Å³ per atom.", "Band gap (B3LYP): 1.59 eV, from the top of the valence bands in the majority spin to the bottom of the conduction bands in the other. The least direct gap within one spin is 1.71 eV. That is in the zone of the magnetic cell, which is twice as large as the crystal's primitive cell and folds its bands. On this structure r²SCAN's gap is 0.17 eV, and its least direct gap within one spin is 0.33 eV."]}, "run_times": {"this_calculation": ["r²SCAN single point, 10 runs: from 7 s (13 atoms, 5×5×5 k-mesh, light settings) to 27 s (13 atoms, 5×5×5 k-mesh, spin-polarised, light settings) on 4 vCPUs (AMD EPYC), summing to 2.5 min.", "r²SCAN single point, 9 runs (26 atoms, spin-polarised): from 13 s (108 k-points, light settings) to 2.0 min (200 k-points) on 16 vCPUs, summing to 6.0 min.", "r²SCAN relaxation, 3 runs (spin-polarised): from 13 s (13 atoms, 6×6×6 k-mesh, 6 steps) to 70 s (26 atoms, 96 k-points, 11 steps) on 16 vCPUs (AMD EPYC), summing to 99 s.", "r²SCAN+U single point, 4 runs: from 4 s (13 atoms, 4×4×4 k-mesh, light settings) to 2.4 min (26 atoms, 32 k-points, spin-polarised, light settings) on 4 vCPUs (AMD EPYC), summing to 3.2 min.", "r²SCAN+U single point (26 atoms, 32 k-points, spin-polarised, light settings): 58 s on 16 vCPUs (Intel Xeon).", "r²SCAN+U search for the lowest filling of the orbitals, 2 runs (13 atoms, 16 k-points, spin-polarised, light settings): 6 to 62 s each on 4 vCPUs (AMD EPYC).", "r²SCAN+U single point, 10 runs (spin-polarised): from 6 s (13 atoms, 3×3×3 k-mesh, light settings) to 45 s (13 atoms, 4×4×4 k-mesh) on 4 vCPUs (AMD EPYC), summing to 4.3 min.", "r²SCAN+U single point (26 atoms, 108 k-points, spin-polarised): 97 s on 16 vCPUs (Intel Xeon).", "B3LYP single point, 2 runs (spin-polarised): 65 s (13 atoms, 4×4×4 k-mesh) and 2.8 min (26 atoms, 18 k-points) on 16 vCPUs.", "B3LYP single point, 3 runs (26 atoms, 32 k-points, spin-polarised): 40 s to 2.4 min each on 32 vCPUs (AMD EPYC), summing to 3.8 min.", "PBEsol+U single point, 5 runs (spin-polarised): from 4 s (13 atoms, 16 k-points) to 19 s (26 atoms, 8 k-points) on 4 vCPUs (AMD EPYC), summing to 58 s.", "PBEsol+U search for the lowest filling of the orbitals, 4 runs (spin-polarised, light settings): from 38 s (13 atoms, 16 k-points) to 8.0 min (26 atoms, 4 k-points) on 4 vCPUs (AMD EPYC), summing to 19 min.", "PBEsol+U single point, 15 runs (spin-polarised): from 6 s (13 atoms, 16 k-points) to 18 s (26 atoms, 8 k-points) on 4 vCPUs (AMD EPYC), summing to 3.2 min.", "B3LYP single point (13 atoms, 4×4×4 k-mesh, spin-polarised): 2.3 min on 16 vCPUs (Intel Xeon).", "B3LYP single point, 3 runs (26 atoms, 32 k-points, spin-polarised): 6.3 to 8.6 min each on 32 vCPUs (AMD EPYC), summing to 22 min.", "B3LYP relaxation (26 atoms, 32 k-points, spin-polarised, 8 steps): 58 min on 32 vCPUs (AMD EPYC).", "B3LYP relaxation (13 atoms, 4×4×4 k-mesh, spin-polarised, 6 steps): 3.8 min on 16 vCPUs (Intel Xeon).", "B3LYP relaxation, 2 runs (26 atoms, 32 k-points, spin-polarised, 6 steps): 3.3 to 6.6 min each on 32 vCPUs (AMD EPYC).", "r²SCAN single point with band energies, 2 runs (26 atoms, 200 k-points, spin-polarised): 2.1 min (bands at 36 k-points) and 2.5 min (bands at 76 k-points) on 16 vCPUs (Intel Xeon).", "B3LYP single point with band energies (26 atoms, 18 k-points, bands at 5 k-points, spin-polarised): 5.5 min on 16 vCPUs (Intel Xeon).", "Together these used 61 vCPU-hours."]}}